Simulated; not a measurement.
{"formula": "Cr3Rh", "space_group": "Pm-3n", "property": "electric field gradients and quadrupole couplings", "method": {"name": "r²SCAN", "program": "dft", "known_error": "In our tests on 74 crystals, none a known magnet or with a U, 83 quadrupole couplings lay typically 10% from the measured ones, but small ones can be far off, and in four salts with nearly degenerate d orbitals Fe's Mössbauer splittings were mostly 1.6 to 3 times too large."}, "notes": ["The gradients are for atoms at rest. Vzz is the tensor's principal value of largest size. A coupling is the size of eQVzz/h, for the isotope's tabulated quadrupole moment Q (Stone, IAEA, INDC(NDS)-0833, 2021).", "The gradients are those of the magnetic state, whose order, uneven filling of the orbitals or slight distortion can give a site a gradient or an asymmetry that the structure's symmetry forbids. Where it makes a site's atoms differ, the largest is given. An NQR line leaves out the hyperfine field of that order, which would split it.", "The remaining notes are on the crystal's structure and ground state.", "r²SCAN puts the magnetic metals Cr, Fe and Co too low in energy beside many of their compounds, so one that has been made can seem unstable, most of all where that element is among its competing phases.", "r²SCAN can give a metal moments that are too large, or that the real one lacks, and can choose the wrong order."], "caution": "Some of these results are doubtful; see the notes after them.", "structure": {"cell": {"a": 4.747}, "sites": [["Cr", "6c", 0.25, 0, 0.5], ["Rh", "2a", 0, 0, 0]], "relaxed_in": "r²SCAN", "starting_structure": "a calculated one from the Materials Project"}, "values": {"sites": {"Cr": {"Vzz_1e21_V_per_m2": 3.6, "asymmetry": 0.03, "Vzz_axis": "towards a neighbouring Cr", "isotope": "53Cr", "quadrupole_coupling_size_MHz": 13.1, "highest_NQR_line_MHz": 6.53}, "Rh": {"Vzz_1e21_V_per_m2": 4.05, "asymmetry": 0.0}}}, "ground_state": {"method": "r²SCAN", "program": "dft", "energy_above_hull_meV_per_atom": 142, "magnetic_order": "antiferromagnetic"}, "notes_on_the_results": {"notes": ["By Löwdin's projections, Cr's d orbitals hold 5.05 electrons, and dxy + dx²−y² − (dxz + dyz)/2 − dz² is −0.10, with z along the axis of Vzz. These counts move charge from anions to cations, so they compare only between sites with like neighbours, and to about 0.03 electron. A positive imbalance makes Vzz more positive, but uneven p orbitals, which aren't counted, often outweigh it.", "At Rh, a coarser mesh of k-points may change the gradient by up to a quarter, or by 0.04 × 10²¹ V/m² where it is small.", "The remaining notes are on the crystal's structure and ground state.", "In its magnetic order, a distortion strains the crystal by up to 1.1%, which is averaged out in the structure that is given."]}, "run_times": {"this_property": ["r²SCAN single point with electric field gradients, 2 runs (8 atoms, spin-polarised): 1.9 min (2,048 k-points) and 3.9 min (3,456 k-points) on 16 vCPUs (AMD EPYC).", "r²SCAN single point (8 atoms, 864 k-points, spin-polarised): 2.4 min on 4 vCPUs (Intel Xeon).", "Together these used 1.7 vCPU-hours."]}}